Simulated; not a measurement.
{"property": "formation energy and charge levels of a defect in a 2D semiconductor or insulator", "host": "monolayer WSSe (Janus 2H)", "formula": "WSSe", "defect": "an adatom of Na on the Se face", "symbol": "Na_ad", "series": ["Adatoms on the Se face, in monolayer WSSe, with what is put in changing", "Monolayers with Na as an adatom, with the host changing"], "method": "Plane-wave PAW DFT in our DFT code, on a free-standing monolayer that repeats only in its plane, with no symmetry and no vibrations. r²SCAN+rVV10 made 73 rough relaxations in a cell of 48 sites at one k-point, from different sites, remade bonds, random moves and net spins, and from the lowest neutral shapes among 120 relaxations in a learned potential. The search had no starts from the learned potential PET-MAD. In 3,051 other cases its starts gave a neutral form over 0.1 eV (4% of a typical gap) below the other first starts' in 1.0%, and such a form of another defect in 2.4%. That test covered only neutral states. r²SCAN+rVV10 relaxed the lowest few at each charge in the main cell of 108 sites at Γ, and HSE06, which has no dispersion here, relaxed the lowest few of those, and each charge's shape at the next. r²SCAN+rVV10 also tried HSE06's lowest. rev-vdW-DF2 relaxed only r²SCAN+rVV10's lowest, or failing that HSE06's. Each of these three functionals has its own lattice, which is held. Forces were brought under 0.025 eV/Å. The charges from −2 to +2 were tried. The screened hybrid is a single point on HSE06's structure. It is r²SCAN with a share of exact exchange that follows the sheet's calculated screening, from 7% at short range to 100% at long range. Spin–orbit coupling is only in the values that name it, which are single points with any moment along the normal. Each listed charge's lowest state in the main cell was tested by our DFT code's search for lower electronic states. A charged cell is corrected to a lone defect by our own form of the dielectric-slab correction (after Komsa and others, Phys. Rev. X 4, 031044), with r²SCAN+rVV10's static polarisabilities and the far atoms' potentials.", "lab_check_and_known_error": "This kind missed its lab check for levels, sites and ionisation energies, and passed it for the type of doping. The levels were measured by tunnelling in Mo and W dichalcogenides on substrates, while these sheets are free, and are themselves uncertain by 0.1 to 0.35 eV. With spin–orbit shifts added, HSE06's one-electron levels missed 21 measured depths by 0.30 eV on average (14% of the gap, against a mark of 10%), mostly by being shallower, and ordered 87% of clearly different pairs rightly. Its charge transition levels missed 12 by 0.29 eV (15%), the screened hybrid's by 0.27 (14%), and both ordered only 55% rightly. HSE06 had the measured type of doping in 24 of 26 cases, and the site, shape or spin in 10 of 14, some of them measured on thicker crystals, and two hosts' ionisation energies missed by 3% on average. Before doubtful measurements were set aside those were 25 of 29, 10 of 15 and, for three hosts, 6%. No formation energy was checked against a measurement. In r²SCAN+rVV10, and mostly in Mo and W dichalcogenides, a cell about twice as large moved formation energies and levels by 0.02 eV on average (under 1% of the mean energy or gap), though a shallow carrier's can move by 0.2. In that functional VASP repeated 49 formation energies to 0.02 eV on average (0.7% of their mean size), and 99 levels to under 0.01 eV (0.3% of the gap). In 59 cases from across this kind, a search with three times the starts found an HSE06 state that was over 0.1 eV lower (4% of a typical gap) at 10 of 195 charges, by up to 0.85 eV, though at none in a Mo or W dichalcogenide.", "definitions": "A defect counts as named while its guests stay near their sites and no other atom leaves its own by most of a bond. Other defects of the same atoms, such as swaps, weren't searched in full. Charge transition levels are thermodynamic, between the lowest shapes and spins found at each charge, and include the weakly screened energy of charging a sheet in vacuum. Of the band gaps, only the screened hybrid's and G₀W₀'s have that energy too, so a level just beyond another method's edge (a negative depth) can be inside a free sheet's gap. The screened hybrid's depths can be a few tenths of an eV too large, as its gap is mostly wider than G₀W₀'s and lacks spin–orbit coupling. A substrate or a dielectric would narrow the gap, and make donors and acceptors shallower. A carrier spreads over the cell if its mean weight on the outer half of the atoms is over 60% of that on all. A charge that is only such a carrier isn't counted, and a method that doesn't hold a charge has no value for its levels. A defect that is positive at mid-gap acts as a donor, and one that is negative as an acceptor, while a neutral one may still be a deep trap. There two charges are given where a level lies within 0.1 eV, and a neutral defect's spread carrier counts as given up. The screening length is 2π times the in-plane polarisability. One-electron levels are Kohn–Sham eigenvalues above that method's valence band, aligned by the far atoms with no charge correction. They're among the ten bands on either side of the last filled one, less those that spread over the cell. Without spin or spin–orbit coupling each holds two electrons. HSE06's solid reservoirs have r²SCAN+rVV10's cells, which are scaled to its own minimum unless they hold layers, chains or molecules. In a limit that is rich in one of the host's elements, the monolayer sets the other's, and no further compound is considered. A method in which the monolayer is unstable against its elements has no such limits. Heights count from the bent sheet, and nearest atoms are in Å from the defect's middle, with z along the normal. Moments are Hirshfeld's. A small v is a vacancy.", "notes": ["At the charge +2, r²SCAN+rVV10 didn't hold a further hole at the defect.", "At the charge -2, r²SCAN+rVV10 didn't hold a further electron at the defect."], "host_values": {"vacuum": "Energies count from the mean of the two faces' vacuum levels. In HSE06 that of the S face, at positive z, lies 0.74 eV above the Se face's.", "lattice_constants_Å": {"HSE06": [3.222], "r²SCAN+rVV10": [3.234], "rev-vdW-DF2": [3.238]}, "bonds_in_HSE06_Å": {"W–S": [2.41], "W–Se": [2.52]}, "band_gap_eV": {"HSE06": 2.24, "screened hybrid": 2.76, "r²SCAN+rVV10": 1.85, "rev-vdW-DF2": 1.74, "r²SCAN+rVV10 with spin–orbit coupling": 1.58, "G₀W₀ from r²SCAN, on HSE06's structure": 2.54}, "valence_band_from_the_vacuum_eV": {"HSE06": -5.82, "screened hybrid": -6.12, "r²SCAN+rVV10": -5.67, "rev-vdW-DF2": -5.64, "r²SCAN+rVV10 with spin–orbit coupling": -5.43}, "static_screening_length_in_r²SCAN+rVV10_Å": 41.2, "formation_energy_eV_per_formula_unit": {"HSE06": -2.31, "r²SCAN+rVV10": -2.05, "rev-vdW-DF2": -1.95}}, "formation_energy_when_neutral_eV": {"from bcc Na": {"HSE06": 0.64, "r²SCAN+rVV10": 0.41, "rev-vdW-DF2": 0.36}}, "energy_released_as_the_free_neutral_atom_joins_the_sheet_eV": {"HSE06": 0.41, "r²SCAN+rVV10": 0.72, "rev-vdW-DF2": 0.66}, "charge_with_the_Fermi_level_at_mid_gap": {"HSE06": "+1", "screened hybrid": "+1", "r²SCAN+rVV10": "+1", "rev-vdW-DF2": "+1"}, "charges_stable_within_the_gap": {"HSE06": [1, 0], "screened hybrid": [1, 0]}, "charge_transition_levels": [{"transition": "(+1/0)", "from_the_vacuum_eV": {"HSE06": -4.14, "screened hybrid": -4.15, "r²SCAN+rVV10": -4.23, "rev-vdW-DF2": -4.5, "r²SCAN+rVV10 with spin–orbit coupling": -4.26}, "above_the_valence_band_eV": {"HSE06": 1.68, "screened hybrid": 1.97, "r²SCAN+rVV10": 1.44, "rev-vdW-DF2": 1.14, "r²SCAN+rVV10 with spin–orbit coupling": 1.17}, "below_the_conduction_band_eV": {"HSE06": 0.56, "screened hybrid": 0.8, "r²SCAN+rVV10": 0.41, "rev-vdW-DF2": 0.61, "r²SCAN+rVV10 with spin–orbit coupling": 0.41}}, {"transition": "(0/-1)", "caution": "Some of these results are doubtful; see the notes after them.", "from_the_vacuum_eV": {"HSE06": -3.16, "screened hybrid": -3.21, "r²SCAN+rVV10": -3.35, "rev-vdW-DF2": -3.59, "r²SCAN+rVV10 with spin–orbit coupling": -3.4}, "above_the_valence_band_eV": {"HSE06": 2.65, "screened hybrid": 2.91, "r²SCAN+rVV10": 2.31, "rev-vdW-DF2": 2.05, "r²SCAN+rVV10 with spin–orbit coupling": 2.02}, "below_the_conduction_band_eV": {"HSE06": -0.41, "screened hybrid": -0.14, "r²SCAN+rVV10": -0.46, "rev-vdW-DF2": -0.31, "r²SCAN+rVV10 with spin–orbit coupling": -0.44}, "notes_on_the_results": {"caution": ["The defect overlaps its images, so this value depends on the cell's size. In r²SCAN+rVV10 it moves by +0.12 eV from Γ to the zone's boundary. At the charge -1 the carrier is lower when spread over the cell in HSE06 and r²SCAN+rVV10, where a higher state that holds it is counted."]}}], "agreement_of_the_methods": "HSE06, r²SCAN+rVV10 and rev-vdW-DF2 agree on the sign of the formation energy from the elements, and span 0.28 eV, or 44% of the largest. HSE06, screened hybrid, r²SCAN+rVV10 and rev-vdW-DF2 agree on its charge at mid-gap. From the vacuum, the 4 functionals' (+1/0) levels span 0.36 eV, or 16% of HSE06's gap. From the vacuum, the 4 functionals' (0/-1) levels span 0.43 eV, or 19% of HSE06's gap.", "states": [{"charge": 1, "method": "HSE06", "net_spin_μB": 0, "structure": "One Na lies 2.26 Å beyond the sheet's outer plane of atoms, in line with a site of W along the normal, with 3 Se at 2.94 Å.", "Bader_charges_e": ["Na +0.91"], "one_electron_levels_in_the_gap_eV": {"HSE06": ["2.15: empty, 50% on W, 23% on Se, 15% on Na, 12% on S"], "r²SCAN+rVV10 with spin–orbit coupling": []}, "charge_correction_eV": 1.02, "nearest_atoms": ["Na 0.00 0.00 -3.88", "Se 1.63 -0.94 -1.61", "Se -1.63 -0.94 -1.61", "Se 0.00 1.88 -1.61", "W 0.00 0.00 0.07"], "next_states_found": [{"higher_by_eV": {"HSE06": 0.03}, "net_spin_μB": 0, "structure": "One Na lies 2.30 Å beyond the sheet's outer plane of atoms, in a hollow, with 3 Se at 2.97 Å."}]}, {"charge": 0, "method": "HSE06", "net_spin_μB": 1, "structure": "One Na lies 2.36 Å beyond the sheet's outer plane of atoms, in line with a site of W along the normal, with 3 Se at 3.00 Å.", "largest_moments_μB": ["Na 0.24", "W 0.16"], "Bader_charges_e": ["Na +0.71"], "one_electron_levels_in_the_gap_eV": {"HSE06": ["1.94: up, filled, 40% on W, 26% on Na, 24% on Se, 11% on S"], "r²SCAN+rVV10 with spin–orbit coupling": ["1.47: filled"]}, "nearest_atoms": ["Na 0.00 0.00 -3.98", "Se 0.00 1.87 -1.64", "Se 1.62 -0.94 -1.64", "Se -1.62 -0.94 -1.64", "W 0.00 0.00 0.05"], "next_states_found": [{"higher_by_eV": {"HSE06": 0.01}, "net_spin_μB": 1, "structure": "One Na lies 2.45 Å beyond the sheet's outer plane of atoms, in a hollow, with 3 Se at 3.06 Å."}]}, {"charge": -1, "method": "HSE06", "net_spin_μB": 0, "structure": "One Na lies 2.47 Å beyond the sheet's outer plane of atoms, in line with a site of W along the normal, with 3 Se at 3.06 Å.", "Bader_charges_e": ["Na +0.46"], "one_electron_levels_in_the_gap_eV": {"HSE06": ["2.09: filled, 37% on W, 26% on Na, 25% on Se, 12% on S"], "r²SCAN+rVV10 with spin–orbit coupling": ["1.51 (×2): filled"]}, "charge_correction_eV": 0.72, "nearest_atoms": ["Na 0.00 0.00 -4.10", "Se 0.00 1.86 -1.67", "Se -1.61 -0.93 -1.67", "Se 1.62 -0.93 -1.67", "W 0.00 0.00 0.03"]}], "lowest_neutral_shapes_of_the_search": [{"method": "r²SCAN+rVV10, roughly, in the small cell", "above_the_lowest_eV": 0.0, "net_spin_μB": 1, "structure": "One Na lies 2.30 Å beyond the sheet's outer plane of atoms, in line with a site of W along the normal, with 3 Se at 2.96 Å."}, {"method": "r²SCAN+rVV10, roughly, in the small cell", "above_the_lowest_eV": 0.02, "net_spin_μB": 1, "structure": "One Na lies 2.35 Å beyond the sheet's outer plane of atoms, in a hollow, with 3 Se at 2.99 Å."}], "run_times": ["r²SCAN+rVV10 single point in our DFT code (48 atoms): 16 s on 4 vCPUs (AMD EPYC).", "r²SCAN+rVV10 rough relaxations of the search, up to eight in turn, in our DFT code, 15 runs (49 atoms): 52 to 10,256 s each on 4 vCPUs (AMD EPYC 9755).", "relaxations with a learned potential, and not DFT (49 atoms): 2 s on one shared H100.", "r²SCAN+rVV10 single point in our DFT code, 5 runs (108 to 109 atoms): 33 to 161 s each on 16 vCPUs (AMD EPYC, AMD EPYC 9755).", "r²SCAN+rVV10 relaxation in our DFT code, 12 runs (109 atoms): 83 to 2,177 s each on 16 vCPUs (AMD EPYC 9755).", "HSE06 single point in our DFT code (108 atoms): 14 s on one H200.", "HSE06 relaxation in our DFT code, 6 runs (109 atoms): 13 to 26 s each on one H100.", "HSE06 search for a lower electronic state in our DFT code, 5 runs (109 atoms): 35 to 165 s each on one H100.", "r²SCAN+rVV10 search for a lower electronic state in our DFT code, 5 runs (109 atoms): 407 to 2,865 s each on 16 vCPUs (AMD EPYC 9755).", "screened hybrid single point in our DFT code (108 atoms): 34 s on one H200.", "screened hybrid single point with a search for a lower electronic state in our DFT code, 3 runs (109 atoms): 35 to 124 s each on one H100.", "rev-vdW-DF2 single point in our DFT code (108 atoms): 26 s on 16 vCPUs (AMD EPYC).", "rev-vdW-DF2 relaxation with a search for a lower electronic state in our DFT code, 3 runs (109 atoms): 107 to 332 s each on 16 vCPUs (AMD EPYC 9755).", "r²SCAN+rVV10 spin–orbit single point in our DFT code (108 atoms): 15 s on one H200.", "r²SCAN+rVV10 spin–orbit single point with a search for a lower electronic state in our DFT code, 3 runs (109 atoms): 21 to 34 s each on one H100."]}